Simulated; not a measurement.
{"formula": "Cs3BiSc2Te6", "space_group": "C2/m", "property": "relaxed structure and formation energy", "method": {"name": "r²SCAN+rVV10", "program": "dft"}, "notes": ["A learned potential took the relaxation's first steps, and DFT finished it. No distortion of lower symmetry was looked for, except any that an order of spins or orbitals brings, so the crystal may be unstable against one.", "The values with spin–orbit coupling rest on a further run, with no atom moved. All the others leave it out. In our tests on four compounds of Pb, formation energies lay 0.12 eV per atom below measured enthalpies on average without the coupling, and 0.03 below with it.", "The hull is built from a list of measured and predicted phases of these elements, in the same method. Most of those were relaxed by a learned potential and then loosely by DFT, which in a few left the potential's cell as it was.", "In our tests the cohesive energies of 22 transition metals missed by 0.4 eV per atom on average, and a compound carries its elements' errors in proportion.", "Without spin–orbit coupling, which lowers free atoms of Tl, Pb, Bi and Po, the cohesive energy is too high.", "A label such as Cs1 counts that element's sites, in the structure's order.", "The formation energy is relative to bcc Cs, rhombohedral Bi, hcp Sc (ferromagnetic in r²SCAN+rVV10, unlike the real metal; the moments lower that metal by about 40 meV per Sc atom) and trigonal Te.", "Our list of phases has no other structure of this formula, so none was compared.", "Without spin–orbit coupling, the gap in r²SCAN+rVV10 of a compound of Pb, Bi or Po can be far wider than the real one, as it is in PbTe and Bi₂Te₃.", "With spin–orbit coupling a gap in r²SCAN+rVV10 is usually too narrow, so it needn't be nearer the real one than the gap without."], "structure": {"cell": {"a": 7.661, "b": 13.26, "c": 9.145, "beta": 106.19}, "sites": [["Cs", "2a", 0, 0, 0], ["Cs", "4g", 0, 0.3391, 0], ["Bi", "2d", 0, 0.5, 0.5], ["Sc", "4h", 0, 0.1673, 0.5], ["Te", "4i", 0.2115, 0, 0.6834], ["Te", "8j", 0.2367, 0.3253, 0.6859]], "relaxed_in": "r²SCAN+rVV10", "before_relaxation": {"source": "a calculated one from the Alexandria database", "space_group": "C2/m", "cell": {"a": 7.765, "b": 13.449, "c": 9.208, "beta": 106.33}, "sites": [["Cs", "2a", 0, 0, 0], ["Cs", "4g", 0, 0.338, 0], ["Bi", "2d", 0, 0.5, 0.5], ["Sc", "4h", 0, 0.1672, 0.5], ["Te", "4i", 0.2105, 0, 0.682], ["Te", "8j", 0.2363, 0.325, 0.6838]]}}, "values": {"formation_energy_eV_per_atom": -1.232, "energy_above_hull_meV_per_atom": 5, "cohesive_energy_eV_per_atom": 3.59, "band_gap_eV": 1.83, "gap_is_direct": false, "least_direct_gap_eV": 2.06, "density_g_per_cm3": 5.45, "volume_Å3_per_atom": 37.17, "magnetic_order": "none", "formation_energy_with_spin_orbit_eV_per_atom": -1.205, "band_gap_with_spin_orbit_eV": 1.43, "least_direct_gap_with_spin_orbit_eV": 1.48, "dimensions_of_bonding": 3, "is_polar": false, "nearest_neighbours_Å": {"Sc–Te": 2.97, "Bi–Te": 3.12, "Cs–Te": 3.69}, "neighbours": {"Cs1": "6 Te (2 at 3.69 and 4 at 3.80 Å)", "Cs2": "6 Te (2 at 3.72, 2 at 3.78 and 2 at 3.80 Å)", "Bi": "6 Te (2 at 3.12 and 4 at 3.13 Å) [BiTe₆ octahedron, angles 84 to 96°]", "Sc": "6 Te (4 at 2.97 and 2 at 2.98 Å) [ScTe₆ octahedron, angles 84 to 93°]", "Te1": "2 Sc at 2.97 Å, 1 Bi at 3.12 Å and 3 Cs (1 at 3.69 and 2 at 3.78 Å)", "Te2": "2 Sc at 2.97 and 2.98 Å, 1 Bi at 3.13 Å and 3 Cs (1 at 3.72 and 2 at 3.80 Å)"}, "lowest_mixture_of_other_formulas": [{"formula": "CsScTe2", "space_group": "P6_3/mmc", "share_of_atoms": 0.667, "formation_energy_eV_per_atom": -1.485, "structure_is_from": "Alexandria"}, {"formula": "CsBiTe2", "space_group": "R-3m", "share_of_atoms": 0.333, "formation_energy_eV_per_atom": -0.742, "structure_is_by_analogy": true}], "energy_above_that_mixture_meV_per_atom": 5}, "notes_on_the_results": {"notes": ["Through its 6 Te, Bi shares edges with 6 Sc. Through its 6 Te, Sc shares edges with 3 Bi and 3 Sc. That count leaves out Cs.", "No moments survive from a start with parallel spins.", "The band gap is indirect, from a point near k = (0.08, 0.21, 0.01) to the zone-boundary point k = (0, 1, 0). The least direct gap lies at a point near k = (0.22, 0, −0.11). Here k is in the reciprocal axes of the conventional cell."], "on_the_method": {"known_error": "On compounds with a large volume per atom in our tests, it missed measured formation enthalpies by 0.06 eV per atom and volumes by 1.7% on average. Its competing phases and elements may have used any of our builds. Put on one zero, their energies agreed within 0.13 meV per atom in nine of ten, but about one magnetic run in fifty ended in another state."}}, "run_times": {"relaxation_and_ground_state": ["The learned potential PET-MAD, first guess at the structure, which DFT may not use (12 atoms): 9 s on 4 vCPUs (AMD EPYC).", "r²SCAN+rVV10 single point, 2 runs (12 atoms): 17 s (18 k-points) and 32 s (3×3×3 k-mesh, spin-polarised) on 4 vCPUs (Intel Xeon).", "r²SCAN+rVV10 relaxation, 2 runs (12 atoms): 13 s (3×3×3 k-mesh, 6 steps) and 13 s (100 k-points, 2 steps) on 16 vCPUs (Intel Xeon).", "r²SCAN+rVV10 single point with band energies, 2 runs (12 atoms, 3×3×3 k-mesh): 13 s (bands at 48 k-points) and 27 s (bands at 77 k-points) on 16 vCPUs (Intel Xeon).", "r²SCAN+rVV10 single point with band energies (12 atoms, 3×3×3 k-mesh, bands at 15 k-points): 26 s on 4 vCPUs (Intel Xeon).", "r²SCAN+rVV10+SOC single point with band energies, 2 runs (12 atoms, 18 k-points): 18 s (bands at 13 k-points) and 26 s (with a search for the band edges over many further k-points) on 16 vCPUs (Intel Xeon).", "Together these used 35 vCPU-minutes."]}}